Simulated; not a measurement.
{"title": "Selective deposition: the packing of a layer of SiMe₂(nOct)(NMe₂) [(dimethylamino)dimethyl(octyl)silane] on amorphous Al₂O₃ with 7.2 OH per nm²", "series": [{"series": "Selective deposition: a layer of SiMe₂(nOct)(NMe₂) [(dimethylamino)dimethyl(octyl)silane] on each surface", "what_changes": "the surface"}, {"series": "Selective deposition: a layer of each inhibitor on amorphous Al₂O₃ with 7.2 OH per nm²", "what_changes": "the inhibitor"}], "layer": "a layer of SiC₁₀H₂₃ from SiMe₂(nOct)(NMe₂), held by Si–O bonds, in place of some of the face's H", "equation": "SiMe₂(nOct)(NMe₂) + H* → SiC₁₀H₂₃* + C₂H₇N", "notation": "A star marks what is bound to the surface.", "method": {"slab": "The slab was cut from a glass that the learned potential PET-MAD-S 1.6 quenched from the melt, and that r²SCAN+rVV10 relaxed to zero stress. Its lower part is held, and carries three split water molecules. That potential placed the water, and annealed the slab, and r²SCAN+rVV10 then chose among several forms. For this record DFT relaxed all but the 52 held atoms of the slab's 111 (Al₃₆H₁₄O₆₁), in a periodic cell of 10.36 by 10.70 Å at 90° (1.11 nm²) that is 37.5 Å high.", "dft": "Plane-wave PAW DFT, with a cutoff of 540 eV (around which the plane waves fade out), the Γ point alone, Gaussian smearing of 0.01 eV and a dipole correction. Each gas is one molecule in a box, at the same cutoff. Structures were converged on r²SCAN+rVV10's own forces, nearly always to 0.04 eV/Å, and to 0.1 unless a doubt says otherwise, by our optimiser, in which a learned potential only chooses the next point. Each energy is then a single point with a search for lower electronic states, magnetic ones included. The values in HSE06-D3(BJ), optB88-vdW, rev-vdW-DF2 and ωB97M-V are such single points on r²SCAN+rVV10's structures, and not those methods' own minima or saddles.", "form": "Its form is the product of a first reaction on the clean face: exchange of its NMe₂ with the face's O–H. Our rule on r²SCAN+rVV10's rates picked it as the likeliest to last, of the forms that were calculated.", "search": "Molecules were added one at a time, from 333 starts in all, which the potential PET-MAD (PET-MAD-S 1.6, learned from r²SCAN without spin), with D3(BJ) added, relaxed and ranked. In that search each took the lowest site that was left, and the earlier ones kept theirs, though DFT may have preferred other sites at each coverage. The best were also annealed from 450 K with a second learned potential. At each listed coverage DFT took a few steps from the best few of each search, and relaxed the lowest. A lower packing may exist.", "lower_forms": "In r²SCAN+rVV10, the search for a precursor's reactions on this layer found the cell with 2 molecules 0.07 eV lower and the layer with a hole 0.13 eV lower. DFT relaxed each such form, in which molecules or protons have moved. The energies below are the lowest forms', but the structures, their other properties and the run times are the first search's."}, "known_errors": ["This method's transition states missed our check against measurements: r²SCAN+rVV10 put 18 of 19, mostly of small molecules on silicon and metals, lower against the gas than experiments do, and was off by 0.38 eV on average (76% of their mean size, or 3.7 decades in a rate at 250 °C), and rev-vdW-DF2 by 0.30 eV (59%). A second check judged r²SCAN+rVV10's mean errors by pass marks that we fixed beforehand. Its measurements are mostly of small molecules, and its desorptions mostly of weakly bound ones, near 200 K. The 55 free-energy barriers to desorption from metals were 22% off, mostly too high, which passes, but is no better than guessing one value for all (rev-vdW-DF2 was 30% off, mostly too low, and misses). Without Au and Ag r²SCAN+rVV10's error is 32%, which would miss. The 31 on bare oxides and graphite were 18% off, which passes (rev-vdW-DF2 was 29% off, and misses). The 20 prefactors of desorption were 1.5 decades off, mostly too high, which only just passes, but is no better than guessing one value for all. The 16 free-energy barriers to a first reaction on metals were 26% off, mostly too low, which misses (rev-vdW-DF2 was 26% off, mostly too low, and misses). The 14 free-energy barriers to a layer's decomposition on metals were 51% off, mostly too high, which misses, and is no better than guessing one value for all (rev-vdW-DF2 was 50% off, and misses). The worst was four times too high, in a perfect layer that left its fragments no free site, and 3 more layers gave no value. The 10 chances that a precursor reacts at a collision were 4.2 decades off, too high in 8, which misses, and is no better than guessing one value for all (rev-vdW-DF2 was 4.0 decades off, too high in 8, and misses). About half of those references are our estimates from the dose that saturates a face, whereas the calculation is for its best site. The 12 chances that H₂ or CH₄ reacts at a collision with a metal were 1.6 decades off, too high in 12, which passes (rev-vdW-DF2 was 1.0 decades off, too high in 10, and passes). The 43 full layers' densities were 27% off, which misses. On metals the outcome was right for 42 of 43 molecules that react on heating, and 18 of 27 that leave whole, which misses. Another 5 of its slowest cases hadn't ended. No rate was checked for a precursor of Mo, Ru or Hf, on a native oxide, or for any precursor on a layer.", "Of 30 random early layers that were searched again, twice as hard and from another seed, 28 (nine on conductors) were compared in r²SCAN+rVV10, as the other two had since been given another form. The full layer's count changed in 10 (36%), by one molecule in seven and by two in three, so its density is rough. At the same coverage the mean energy of adding moved by 0.05 eV on average (4% of its mean size), either way. The first molecule's moved by over 0.1 eV in five, and by 0.69 eV (32%) at most.", "This is one patch of 1.1 nm² of one glass, whose sites differ from each other and from other patches'.", "Every molecule takes one form, that of the first on the clean face, and counts only if it lies about as close to the face as that. Later reactions, such as further bonds to the face or cross-links, are left out, as are the barriers to adding each molecule. The cell holds a whole number of molecules, so the density comes in steps of 0.90 per nm². A real layer has disorder and gaps that so small a cell can't show.", "Energies are electronic ones, extrapolated to no smearing, with no zero-point, thermal or entropy terms and no spin–orbit coupling. They hold for this slab and coverage, and the slab's size wasn't varied for this case.", "These are calculated steps on ideal slabs, and no forecast of whether or where a film grows, even where the methods agree. A rule that we built on such steps called 22 of 50 published cases of selective deposition rightly (44%), where always saying “no selectivity” gets 25.", "The Al₂O₃ slab isn't in its lowest form. The values here count from the slab as it was prepared, unless they say otherwise."], "coverages": {"about": "An energy of adding is the equation's, for each molecule that was added since the row before, and is negative where that is favourable. Heights are those of each molecule's top atom above the clean face's four highest heavy atoms. The hidden share and the widest opening (a circle's diameter) are of the molecules' van der Waals spheres, seen from straight above. The spacing is the mean distance to the nearest molecule's foot. Charges are Bader's, for each molecule's largest fragment. All but the energies are r²SCAN+rVV10's.", "in_order": [{"molecules": 0, "per_nm2": 0.0, "protons_on_the_face": {"O–H": 8}, "dipole_e_Å": -0.24, "levels_from_the_vacuum_eV": {"highest_filled": -6.72, "lowest_empty": -2.13}}, {"molecules": 1, "per_nm2": 0.9, "energy_of_adding_eV": {"r²SCAN+rVV10": -1.64, "rev-vdW-DF2": -1.49, "optB88-vdW": -1.88, "HSE06-D3(BJ)": -1.81, "ωB97M-V": -1.73}, "bonds_to_the_face": {"Si–O": {"for_each_molecule": 1.0, "mean_Å": 1.65}}, "heights_Å": [3.6], "spacing_Å": 10.4, "hidden_share": 0.63, "widest_opening_Å": 4.0, "charge_e": 0.84, "protons_on_the_face": {"O–H": 7}, "dipole_e_Å": -0.24, "levels_from_the_vacuum_eV": {"highest_filled": -6.53, "lowest_empty": -2.11}}, {"molecules": 2, "per_nm2": 1.8, "bonds_to_the_face": {"Si–O": {"for_each_molecule": 1.0, "mean_Å": 1.64}}, "heights_Å": [3.9, 7.7], "spacing_Å": 4.9, "hidden_share": 0.97, "widest_opening_Å": 0.5, "charge_e": 0.84, "protons_on_the_face": {"O–H": 6}, "dipole_e_Å": -0.34, "levels_from_the_vacuum_eV": {"highest_filled": -6.33, "lowest_empty": -2.26}}, {"molecules": 3, "per_nm2": 2.7, "is": "the full layer", "bonds_to_the_face": {"Si–O": {"for_each_molecule": 1.0, "mean_Å": 1.63}}, "heights_Å": [6.8, 8.6, 10.3], "spacing_Å": 5.0, "hidden_share": 1.0, "widest_opening_Å": 0.2, "charge_e": 0.83, "protons_on_the_face": {"O–H": 5}, "dipole_e_Å": -0.26, "levels_from_the_vacuum_eV": {"highest_filled": -6.16, "lowest_empty": -2.14}}, {"molecules": 4, "per_nm2": 3.6, "is": "one more than the full layer", "bonds_to_the_face": {"Si–O": {"for_each_molecule": 1.0, "mean_Å": 1.65}}, "heights_Å": [9.9, 10.1, 11.1, 11.1], "spacing_Å": 4.8, "hidden_share": 1.0, "widest_opening_Å": 0.0, "charge_e": 0.84, "protons_on_the_face": {"O–H": 4}, "dipole_e_Å": -0.26, "levels_from_the_vacuum_eV": {"highest_filled": -6.18, "lowest_empty": -2.14}}]}, "full_layer": {"criterion": "By our own criterion the layer is full once further molecules would each gain over 0.8 eV less than the first, on average. That includes 0.3 eV, as its first molecule lies deeper than in the separate calculation on the clean face. The rest is the least limit that we use.", "molecules": 3, "per_nm2": 2.7, "count_by_each_method_among_the_listed_coverages": {"r²SCAN+rVV10": 3, "rev-vdW-DF2": 3, "optB88-vdW": 3, "HSE06-D3(BJ)": 3, "ωB97M-V": 3}}, "values": [{"quantity": "the energy of adding the first molecule", "eV": {"r²SCAN+rVV10": -1.64, "rev-vdW-DF2": -1.49, "optB88-vdW": -1.88, "HSE06-D3(BJ)": -1.81, "ωB97M-V": -1.73}, "agreement": "The slab's 5 methods with dispersion agree on the sign, and span 0.39 eV, or 24% of r²SCAN+rVV10's value."}, {"quantity": "the mean energy of adding a molecule, up to the full layer", "eV": {"r²SCAN+rVV10": -1.37, "rev-vdW-DF2": -1.24, "optB88-vdW": -1.61, "HSE06-D3(BJ)": -1.47, "ωB97M-V": -1.49}, "agreement": "The slab's 5 methods with dispersion agree on the sign, and span 0.37 eV, or 27% of r²SCAN+rVV10's value."}], "structure": {"about": "The full layer as r²SCAN+rVV10 relaxed it, in Å, without the hydrogens on carbon. The vacuum lies along +z.", "cell_in_the_plane": [[10.36, 0.0], [-0.07, 10.7]], "molecules": ["Si 8.90 9.37 18.42; C 10.75 9.19 18.43; C 8.14 7.87 19.22; C 13.24 14.76 23.78; C 11.87 14.37 24.30; C 11.23 13.26 23.48; C 9.83 12.87 23.94; C 9.26 11.67 23.20; C 9.03 11.91 21.71; C 8.72 10.65 20.93; C 8.48 10.89 19.43", "Si 10.99 3.41 18.40; C 12.09 4.73 17.66; C 12.06 2.15 19.27; C 11.51 10.13 26.22; C 10.56 9.11 25.61; C 11.13 8.44 24.37; C 10.18 7.47 23.68; C 10.79 6.89 22.41; C 9.98 5.79 21.74; C 10.65 5.32 20.46; C 9.88 4.26 19.66", "Si 4.05 8.20 18.02; C 3.21 8.06 19.69; C 5.12 9.75 18.15; C 4.46 -0.16 22.67; C 4.18 0.88 21.60; C 5.41 1.71 21.24; C 5.15 2.72 20.13; C 6.39 3.49 19.68; C 6.12 4.46 18.54; C 5.32 5.70 18.94; C 5.08 6.63 17.76"], "atoms_of_the_face_that_they_are_bonded_to": "O 8.39 9.47 16.86; O 10.14 2.61 17.27; O 3.06 8.43 16.75"}, "run_times": ["search for a layer's packing with the learned potential PET-MAD and D3(BJ), 5 runs (145 to 281 atoms): 819 to 1,667 s each on 32 vCPUs (AMD EPYC).", "r²SCAN+rVV10 relaxation, with the learned potential PET-MAD choosing the steps, 3 runs (111 to 177 atoms): 31 to 167 s each on 16 vCPUs (AMD EPYC, Intel Xeon).", "r²SCAN+rVV10 single point, with a search for lower electronic states, 7 runs (111 to 243 atoms): 37 to 167 s each on 16 vCPUs (AMD EPYC, Intel Xeon).", "anneals by molecular dynamics, and relaxations with a learned potential, and not DFT, 4 runs (144 to 243 atoms): 150 to 184 s each on one shared H100.", "r²SCAN+rVV10 start of a relaxation, with the learned potential PET-MAD choosing the steps, 20 runs (144 to 243 atoms): 50 to 254 s each on 16 vCPUs (AMD EPYC, Intel Xeon).", "r²SCAN+rVV10 relaxation of a molecule in the DFT code, with the learned potential PET-MAD choosing the steps (43 atoms): 46 s on 16 vCPUs (AMD EPYC).", "r²SCAN+rVV10 single point of a molecule in the DFT code, with a search for lower electronic states (43 atoms): 107 s on 16 vCPUs (AMD EPYC).", "r²SCAN+rVV10 relaxation of a molecule in the DFT code, with the learned potential PET-MAD choosing the steps (10 atoms): 83 s on 8 vCPUs (Intel Xeon).", "r²SCAN+rVV10 single point of a molecule in the DFT code, with a search for lower electronic states (10 atoms): 81 s on 8 vCPUs (Intel Xeon).", "search for a layer's weakest molecule with the learned potential PET-MAD and D3(BJ) (213 atoms): 162 s on 16 vCPUs (Intel Xeon).", "rev-vdW-DF2 single point, with a search for lower electronic states, 6 runs (111 to 243 atoms): 35 to 170 s each on 16 vCPUs (AMD EPYC, Intel Xeon).", "optB88-vdW single point, with a search for lower electronic states, 6 runs (111 to 243 atoms): 40 to 126 s each on 16 vCPUs (AMD EPYC, Intel Xeon).", "HSE06-D3(BJ) single point, with a search for lower electronic states, 6 runs (111 to 243 atoms): 205 to 602 s each on 16 vCPUs (AMD EPYC, Intel Xeon).", "ωB97M-V single point, with a search for lower electronic states, 6 runs (111 to 243 atoms): 535 to 1,911 s each on 16 vCPUs (AMD EPYC, Intel Xeon).", "rev-vdW-DF2 single point of a molecule in the DFT code, with a search for lower electronic states (43 atoms): 39 s on 16 vCPUs (AMD EPYC).", "optB88-vdW single point of a molecule in the DFT code, with a search for lower electronic states (43 atoms): 33 s on 16 vCPUs (AMD EPYC).", "HSE06-D3(BJ) single point of a molecule in the DFT code, with a search for lower electronic states (43 atoms): 166 s on 16 vCPUs (AMD EPYC).", "ωB97M-V single point of a molecule in the DFT code, with a search for lower electronic states (43 atoms): 248 s on 16 vCPUs (AMD EPYC).", "rev-vdW-DF2 single point of a molecule in the DFT code, with a search for lower electronic states (10 atoms): 156 s on 8 vCPUs (Intel Xeon).", "optB88-vdW single point of a molecule in the DFT code, with a search for lower electronic states (10 atoms): 153 s on 8 vCPUs (Intel Xeon).", "HSE06-D3(BJ) single point of a molecule in the DFT code, with a search for lower electronic states (10 atoms): 147 s on 8 vCPUs (Intel Xeon).", "ωB97M-V single point of a molecule in the DFT code, with a search for lower electronic states (10 atoms): 281 s on 8 vCPUs (Intel Xeon)."]}